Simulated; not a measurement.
{"formula": "MgCdGe2As4", "space_group": "I-4", "property": "refractive index and optical absorption", "method": {"name": "r²SCAN+rVV10 by independent particles, moved to HSE06's gap, without excitons, local fields, phonons or spin–orbit coupling", "program": "dft", "known_error": "In our tests on 54 crystals with direct gaps over 1.2 eV, it missed the refractive index measured below the gap by 3% on average, while Abbe numbers were about a quarter too high, and absorption near the edge was often only half the measured."}, "notes": ["The onsets share the error of HSE06's gap. In our tests on 150 semiconductors to which it gave 1 to 4 eV, HSE06 missed the measured gap by 0.3 eV on average, and was up to about 1 eV too narrow in ionic ones."], "caution": "Some of these results are doubtful; see the notes after them.", "values": {"refractive_index_at_long_wavelengths": 3.33, "electronic_permittivity": 11.1, "refractive_index_at_589_nm": 4.35, "refractive_index_at_589_nm_by_polarisation": {"across c": 4.25, "along c": 4.54}, "birefringence_at_long_wavelengths": 0.044, "birefringence_at_589_nm": 0.293, "abbe_number": null, "onset_of_direct_absorption_at_1_per_μm_eV": 1.3, "onset_above_band_gap_eV": 0.19, "onset_of_direct_absorption_at_10_per_μm_eV": 2.14, "direct_absorption_at_589_nm_per_μm": 8.4, "efficiency_of_an_ideal_solar_cell_0.5_μm_thick_by_direct_absorption_percent": 28.2}, "structure": {"cell": {"a": 5.949, "c": 11.144}, "sites": [["Mg", "2a", 0, 0, 0], ["Cd", "2c", 0, 0.5, 0.25], ["Ge", "2b", 0, 0, 0.5], ["Ge", "2d", 0, 0.5, 0.75], ["As", "8g", 0.2232, 0.2532, 0.6232]], "relaxed_in": "r²SCAN+rVV10", "starting_structure": "a calculated one from the Open Quantum Materials Database"}, "ground_state": {"method": "r²SCAN+rVV10", "program": "dft", "energy_above_hull_meV_per_atom": 6, "magnetic_order": "none"}, "notes_on_the_results": {"notes": ["Every transition is moved up by 0.34 eV, which makes the least direct gap 1.12 eV, as in HSE06. That is also its band gap.", "The transition across r²SCAN+rVV10's least direct gap, at Γ, is allowed: its Kane energy 2|p|²/m is 4.3 eV, as a mean over polarisations (0.00 across c and 13 along c).", "Some polarisation reaches 1 per μm at 1.17 eV, and at 1.33 eV all of them do, a spread of 0.16 eV. By axis, it is first reached at 1.33 eV across c and 1.17 eV along c.", "Up to 8 eV, the mean ε₂, smoothed, has peaks of 13 at 2.6 eV, 14 at 4.0 eV and 14 at 4.9 eV.", "Light of 589 nm lies above the direct gap, so the index there is the real part of a complex one, which we haven't tested and which can change fast with the wavelength. The mean index rises by 0.0693 from 656 to 486 nm, for an Abbe number of 48.4, which doesn't count, since the crystal absorbs at or near those wavelengths.", "Sunlight (AM1.5G) offers 43.9 mA/cm² above the band gap of 1.12 eV, of which a film 500 nm thick on a mirror, with no reflection at its front, absorbs 37.4. With only the radiative loss of a perfect absorber with that gap, a film's efficiency would be 28.2%.", "Spin–orbit coupling, which is left out, narrows the band gap by 0.05 eV, and may move the onsets by as much.", "The remaining notes are on the crystal's structure and ground state.", "At its size, the gap in r²SCAN+rVV10 is typically 20 to 40% too narrow, by our tests, and can be under half the real one."]}, "run_times": {"this_property": ["HSE06 single point with band energies (8 atoms, 75 k-points, bands at 2 k-points): 55 s on 16 vCPUs (AMD EPYC).", "r²SCAN+rVV10 single point with independent-particle optics, 2 runs (8 atoms, 200 k-points): 27 s (1 k-point for the optics, 13 empty bands) and 4.5 min (37 empty bands) on 4 vCPUs (AMD EPYC).", "Together these used 34 vCPU-minutes."]}}